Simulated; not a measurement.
{"formula": "YZrSbO6", "space_group": "P-31c", "property": "Bader charges", "method": {"name": "r²SCAN, with Bader's analysis of the density", "program": "our DFT code", "known_error": "In our tests on over 100 crystals, our DFT code's and VASP's mean charges of an element differed by 0.01 e in the median, and by about 0.3 e at most, in perchlorates, where our DFT code's match a calculation with all the electrons."}, "notes": ["A Bader charge is not an oxidation state: in a salt it's usually smaller, and in an alloy it also counts how the atoms share the space.", "Our own script averages the atoms' charges, and gives any maximum of the density on a bond between two like atoms of a non-metal or metalloid to those atoms.", "The values leave out spin–orbit coupling.", "The remaining notes are on the crystal's structure and ground state.", "The gap in r²SCAN is typically 20 to 30% too narrow, by our tests."], "structure": {"cell": {"a": 5.364, "c": 9.611}, "sites": [["Y", "2b", 0, 0, 0], ["Zr", "2c", "1/3", "2/3", 0.25], ["Sb", "2d", "2/3", "1/3", 0.25], ["O", "12i", 0.0163, 0.3629, 0.6367]], "relaxed_in": "r²SCAN", "starting_structure": "a calculated one from the Alexandria database"}, "values": {"mean_charges_e": {"Y": 2.35, "Zr": 2.68, "Sb": 3.06, "O": -1.35}, "mean_basin_volumes_Å3": {"Y": 13.0, "Zr": 10.1, "Sb": 8.9, "O": 14.6}}, "ground_state": {"method": "r²SCAN", "program": "our DFT code", "energy_above_hull_meV_per_atom": 84, "magnetic_order": "none"}, "run_times": {"this_property": ["Our DFT code, r²SCAN single point with Bader charges (18 atoms, 196 k-points): 25 s on 4 vCPUs (AMD EPYC)."]}}